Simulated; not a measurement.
{"formula": "La5Cu", "space_group": "C2/m", "property": "electric field gradients and quadrupole couplings", "method": {"name": "r²SCAN", "program": "dft", "known_error": "These runs use the DFT code's usual PAW data, as the ground state did."}, "notes": ["The gradients are for atoms at rest. Vzz is the tensor's principal value of largest size. A coupling is the size of eQVzz/h, for the isotope's tabulated quadrupole moment Q (Stone, IAEA, INDC(NDS)-0833, 2021). A site's number counts its element's sites in the structure's order.", "The gradients are those of the magnetic state, whose order, uneven filling of the orbitals or slight distortion can give a site a gradient or an asymmetry that the structure's symmetry forbids. Where it makes a site's atoms differ, the largest is given. An NQR line leaves out the hyperfine field of that order, which would split it.", "The remaining notes are on the crystal's structure and ground state.", "r²SCAN can give a metal moments that are too large, or that the real one lacks, and can choose the wrong order."], "caution": "Some of these results are doubtful; see the notes after them.", "values": {"sites": {"La1": {"Vzz_1e21_V_per_m2": 4.67, "asymmetry": 0.97, "isotope": "139La", "quadrupole_coupling_size_MHz": 23.3, "highest_NQR_line_MHz": 4.48}, "La2": {"Vzz_1e21_V_per_m2": -4.67, "asymmetry": 0.91, "isotope": "139La", "quadrupole_coupling_size_MHz": 23.3, "highest_NQR_line_MHz": 4.54}, "La3": {"Vzz_1e21_V_per_m2": 12.6, "asymmetry": 0.35, "isotope": "139La", "quadrupole_coupling_size_MHz": 63.0, "highest_NQR_line_MHz": 13.3}, "Cu": {"Vzz_1e21_V_per_m2": -2.63, "asymmetry": 0.1, "Vzz_axis": "at 89° to its shortest bond (to La)", "isotope": "63Cu", "quadrupole_coupling_size_MHz": 14.0, "highest_NQR_line_MHz": 7.0}}}, "structure": {"cell": {"a": 12.811, "b": 3.772, "c": 8.977, "beta": 112}, "sites": [["La", "2a", 0, 0, 0], ["La", "4i", 0.3339, 0, 0.2055], ["La", "4i", 0.3671, 0, 0.6317], ["Cu", "2c", 0, 0, 0.5]], "relaxed_in": "r²SCAN", "starting_structure": "a calculated one from the Alexandria database"}, "ground_state": {"method": "r²SCAN", "program": "dft", "energy_above_hull_meV_per_atom": null, "magnetic_order": "antiferromagnetic"}, "notes_on_the_results": {"notes": ["At La1, La2 and La3, a coarser mesh of k-points may change the gradient by up to a quarter, or by 0.04 × 10²¹ V/m² where it is small.", "Where the asymmetry is near 1, Vzz's sign and axis say little.", "The remaining notes are on the crystal's structure and ground state.", "The crystal's relaxation began in space group Cm with 6 atoms in the primitive cell, and ended within 0.03 Å of the higher symmetry of space group C2/m.", "We don't give the energy above the hull, which is in doubt."]}, "run_times": {"this_property": ["r²SCAN single point with electric field gradients (6 atoms, 2,112 k-points, spin-polarised): 7.9 min on 16 vCPUs (Intel Xeon).", "r²SCAN single point with electric field gradients on a coarser k-mesh as a check (6 atoms, 972 k-points, spin-polarised): 2.0 min on 16 vCPUs (Intel Xeon).", "Together these used 2.6 vCPU-hours."]}}